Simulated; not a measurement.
{"formula": "P2Se", "space_group": "Cm", "property": "band gap", "method": {"name": "HSE06, without phonons or spin–orbit coupling, but for the values that name the coupling", "program": "dft", "known_error": "In our tests on 150 semiconductors to which it gave 1 to 4 eV, HSE06 missed the measured gap by 0.3 eV on average, and was up to about 1 eV too narrow in ionic ones."}, "notes": ["HSE06's band edges were sought on its k-mesh, at points where the ground state's bands lie at or near their edges, and where its own levels pointed to a narrower gap. So a place that symmetry doesn't fix is usually taken from those bands, and is only rough.", "Coordinates of k are in the reciprocal axes of the conventional cell."], "structure": {"cell": {"a": 10.537, "b": 3.329, "c": 8.79, "beta": 103.4}, "sites": [["P", "2a", 0, 0, 0], ["P", "2a", 0.1804, 0, 0.9055], ["P", "2a", 0.4257, 0, 0.6462], ["P", "2a", 0.6436, 0, 0.7319], ["Se", "2a", 0.5679, 0, 0.1811], ["Se", "2a", 0.9184, 0, 0.4642]], "relaxed_in": "r²SCAN+rVV10", "starting_structure": "a calculated one from the Alexandria database"}, "values": {"band_gap_eV": 1.05, "gap_type": "indirect", "valence_top_at": "zone-boundary point k = (1, 0, 0)", "conduction_bottom_at": "near k = (0, 0.38, 0)", "least_direct_gap_eV": 1.62, "least_direct_gap_at": "zone-boundary point k = (1, 0, 0)", "band_gap_with_spin_orbit_eV": 1.04}, "ground_state": {"method": "r²SCAN+rVV10", "program": "dft", "energy_above_hull_meV_per_atom": 76, "band_gap_eV": 0.53, "magnetic_order": "none"}, "notes_on_the_results": {"notes": ["The gap with spin–orbit coupling is HSE06's, less the 0.01 eV that the coupling takes from the gap in r²SCAN on this structure."]}, "run_times": {"this_property": ["HSE06 single point with band energies (6 atoms, 135 k-points, bands at 3 k-points): 16 s on 16 vCPUs (AMD EPYC).", "r²SCAN single point, 2 runs (6 atoms): 9 s (80 k-points) and 32 s (288 k-points) on 4 vCPUs (Intel Xeon).", "r²SCAN single point with band energies (6 atoms, 150 k-points, bands at 237 k-points): 9 s on 16 vCPUs (AMD EPYC).", "r²SCAN single point with band energies, 2 runs (6 atoms, 150 k-points): 19 s (bands at 10 k-points) and 26 s (bands at 33 k-points) on 4 vCPUs (Intel Xeon).", "r²SCAN+SOC single point with band energies (6 atoms, 120 k-points, with a search for the band edges over many further k-points): 15 s on 16 vCPUs (AMD EPYC).", "Together these used 16 vCPU-minutes.", "Of these, the runs added for a study of the band edges with spin–orbit coupling (methods run: r²SCAN, r²SCAN+SOC) used 12 vCPU-minutes.", "A calculation may also rest on runs that weren't added for it."]}}